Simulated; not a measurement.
{"formula": "Ca2AlTiSi2O9F", "space_group": "P-1", "property": "electric field gradients and quadrupole couplings", "method": {"name": "r²SCAN", "program": "dft", "known_error": "In our tests on 74 crystals, 83 quadrupole couplings of various elements lay typically 10% from the measured ones, and within 25% four times in five, though small ones can be far off."}, "notes": ["The gradients are for atoms at rest. Vzz is the tensor's principal value of largest size. A coupling is the size of eQVzz/h, for the isotope's tabulated quadrupole moment Q (Stone, IAEA, INDC(NDS)-0833, 2021). A site's number counts its element's sites in the structure's order.", "The remaining notes are on the crystal's structure and ground state.", "In a wide-gap oxide of Ti, V, Nb, Ta, Mo or W, the gap in r²SCAN is typically 0 to 15% below the measured edge of absorption, by our tests."], "structure": {"cell": {"a": 5.388, "b": 6.99, "c": 10.32, "alpha": 106.65, "beta": 94.03, "gamma": 104.35}, "sites": [["Ca", "2i", 0.0024, 0.0847, 0.3319], ["Ca", "2i", 0.4986, 0.5844, 0.8357], ["Al", "1a", 0, 0, 0], ["Al", "1c", 0, 0.5, 0], ["Ti", "1f", 0.5, 0, 0.5], ["Ti", "1h", 0.5, 0.5, 0.5], ["Si", "2i", 0.023, 0.5902, 0.3353], ["Si", "2i", 0.4725, 0.9066, 0.1526], ["O", "2i", 0.0589, 0.4063, 0.8188], ["O", "2i", 0.1277, 0.8264, 0.442], ["O", "2i", 0.2344, 0.4589, 0.3391], ["O", "2i", 0.2449, 0.5392, 0.628], ["O", "2i", 0.2509, 0.9773, 0.8835], ["O", "2i", 0.26, 0.0385, 0.1486], ["O", "2i", 0.3544, 0.6644, 0.0524], ["O", "2i", 0.3911, 0.2155, 0.4662], ["O", "2i", 0.4447, 0.0977, 0.6926], ["F", "2i", 0.0988, 0.2844, 0.0356]], "relaxed_in": "r²SCAN", "starting_structure": "a calculated one from the Materials Project"}, "values": {"sites": {"Ca1": {"Vzz_1e21_V_per_m2": 5.62, "asymmetry": 0.56, "isotope": "43Ca", "quadrupole_coupling_size_MHz": 5.55, "highest_NQR_line_MHz": 1.15}, "Ca2": {"Vzz_1e21_V_per_m2": 5.09, "asymmetry": 0.17, "isotope": "43Ca", "quadrupole_coupling_size_MHz": 5.02, "highest_NQR_line_MHz": 1.07}, "Al1": {"Vzz_1e21_V_per_m2": 2.46, "asymmetry": 0.48, "Vzz_axis": "towards a neighbouring F", "isotope": "27Al", "quadrupole_coupling_size_MHz": 8.72, "highest_NQR_line_MHz": 2.51}, "Al2": {"Vzz_1e21_V_per_m2": 2.32, "asymmetry": 0.47, "Vzz_axis": "towards a neighbouring F", "isotope": "27Al", "quadrupole_coupling_size_MHz": 8.21, "highest_NQR_line_MHz": 2.37}, "Ti1": {"Vzz_1e21_V_per_m2": -8.84, "asymmetry": 0.38, "isotope": "49Ti", "quadrupole_coupling_size_MHz": 52.8, "highest_NQR_line_MHz": 11.1}, "Ti2": {"Vzz_1e21_V_per_m2": -9.88, "asymmetry": 0.27, "isotope": "49Ti", "quadrupole_coupling_size_MHz": 59.0, "highest_NQR_line_MHz": 12.5}, "Si1": {"Vzz_1e21_V_per_m2": -0.69, "asymmetry": 0.79}, "Si2": {"Vzz_1e21_V_per_m2": -0.96, "asymmetry": 0.75}, "O1": {"Vzz_1e21_V_per_m2": 6.22, "asymmetry": 0.23, "isotope": "17O", "quadrupole_coupling_size_MHz": 3.85, "highest_NQR_line_MHz": 1.14}, "O2": {"Vzz_1e21_V_per_m2": 4.98, "asymmetry": 0.12, "isotope": "17O", "quadrupole_coupling_size_MHz": 3.08, "highest_NQR_line_MHz": 0.922}, "O3": {"Vzz_1e21_V_per_m2": 4.75, "asymmetry": 0.25, "isotope": "17O", "quadrupole_coupling_size_MHz": 2.94, "highest_NQR_line_MHz": 0.872}, "O4": {"Vzz_1e21_V_per_m2": 4.79, "asymmetry": 0.24, "isotope": "17O", "quadrupole_coupling_size_MHz": 2.96, "highest_NQR_line_MHz": 0.878}, "O5": {"Vzz_1e21_V_per_m2": 6.61, "asymmetry": 0.27, "isotope": "17O", "quadrupole_coupling_size_MHz": 4.09, "highest_NQR_line_MHz": 1.21}, "O6": {"Vzz_1e21_V_per_m2": 6.06, "asymmetry": 0.21, "isotope": "17O", "quadrupole_coupling_size_MHz": 3.75, "highest_NQR_line_MHz": 1.12}, "O7": {"Vzz_1e21_V_per_m2": 5.86, "asymmetry": 0.21, "isotope": "17O", "quadrupole_coupling_size_MHz": 3.63, "highest_NQR_line_MHz": 1.08}, "O8": {"Vzz_1e21_V_per_m2": -0.66, "asymmetry": 0.43, "isotope": "17O", "quadrupole_coupling_size_MHz": 0.406, "highest_NQR_line_MHz": 0.118}, "O9": {"Vzz_1e21_V_per_m2": 5.13, "asymmetry": 0.18, "isotope": "17O", "quadrupole_coupling_size_MHz": 3.18, "highest_NQR_line_MHz": 0.947}, "F": {"Vzz_1e21_V_per_m2": 8.9, "asymmetry": 0.57}}}, "ground_state": {"method": "r²SCAN", "program": "dft", "energy_above_hull_meV_per_atom": 3, "magnetic_order": "none"}, "notes_on_the_results": {"notes": ["By Löwdin's projections, Al1's p orbital along the axis of Vzz holds 0.36 electrons, and the two across it 0.43 each on average; Al2's p orbital along the axis of Vzz holds 0.36 electrons, and the two across it 0.43 each on average. These counts move charge from anions to cations, so they compare only between sites with like neighbours, and to about 0.03 electron. In our tests an imbalance of under 0.2 electron followed the gradient poorly."]}, "run_times": {"this_property": ["r²SCAN single point with electric field gradients (32 atoms, 120 k-points): 17 s on 16 vCPUs (AMD EPYC).", "r²SCAN single point (32 atoms, 120 k-points): 29 s on 16 vCPUs (AMD EPYC).", "Together these used 12 vCPU-minutes."]}}